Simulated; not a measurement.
{"formula": "C16H12CoN2O4", "space_group": "Cc", "property": "orbital make-up of the electronic states", "method": {"name": "r²SCAN+rVV10, with Löwdin's projections of the states", "program": "our DFT code", "known_error": "In our tests on 61 crystals, our DFT code and VASP agreed within 0.05 eV on a centre and 1 point on a share nine times in ten, but another choice of orbitals often changes a share by 10 to 60% of itself, and typically moves a centre by 0.1 eV, or by 0.3 for an early metal's d and 0.7 for a metal's p."}, "notes": ["Our DFT code projects the states on free atoms' orbitals, made orthogonal by Löwdin's method, and our own script averages over energy, so counts and shares are approximate.", "A shell's centre is the mean energy of the middle 80% of its filled states, over all its element's atoms, and its marks are the means around their 10% and 90% points. Its count includes its share of the bonds, so a formally empty shell has one too.", "What a shell has below the lowest energy that is counted, as in the 2s bands of N, O and F, is left out, so its count can be short.", "Energies are from the valence-band top, and states are counted down to −12 eV. A shell may have gaps between its marks, so its centre is a mean and needn't be a level. Weight in a distant band can pull a mark far out, and the centre too.", "The shares of the highest filled and the lowest empty state are means over any states that are degenerate with them. Those within 0.3 eV can differ, since a flatter band nearby can outweigh that state.", "The rest of the states lies in shells that aren't named, such as most elements' outer s, or in no orbital, as between the atoms. Most metals' empty p shells aren't projected on, so their neighbours' counts and shares take in part of that weight.", "The remaining notes are on the crystal's structure and ground state.", "Without a U, the gap in r²SCAN+rVV10 of a compound with moments on an open d shell can be several times too narrow.", "r²SCAN+rVV10 can choose the wrong magnetic order, or give one to a crystal that really has none."], "caution": "The crystal's structure or ground state is in some doubt; see the notes after the results.", "values": {"filled_shells": {"N 2p": {"electrons_per_atom": 3.4, "centre_eV": -5.46, "lower_mark_eV": -9.4, "upper_mark_eV": -2.3}, "H 1s": {"electrons_per_atom": 0.7, "centre_eV": -6.54, "lower_mark_eV": -9.8, "upper_mark_eV": -4.1}, "Co 3d": {"electrons_per_atom": 7.2, "centre_eV": -1.84, "lower_mark_eV": -4.9, "upper_mark_eV": -0.1}, "C 2p": {"electrons_per_atom": 2.5, "centre_eV": -5.64, "lower_mark_eV": -9.4, "upper_mark_eV": -2.1}, "O 2p": {"electrons_per_atom": 4.7, "centre_eV": -3.82, "lower_mark_eV": -7.5, "upper_mark_eV": -1.2}}, "shares_within_0.3_eV_of_the_valence_band_top_percent": {"Co 3d": 87, "C 2p": 6, "O 2p": 5, "the rest": 1}, "shares_within_0.3_eV_of_the_conduction_band_bottom_percent": {"C 2p": 61, "Co 3d": 16, "N 2p": 11, "O 2p": 8, "the rest": 4}, "shares_of_the_highest_filled_state_percent": {"Co 3d": 82, "C 2p": 9, "O 2p": 8, "N 2p": 1, "the rest": 1}, "shares_of_the_lowest_empty_state_percent": {"C 2p": 60, "Co 3d": 16, "N 2p": 10, "O 2p": 8, "the rest": 4}, "other_spins_edge_below_the_valence_band_top_eV": 0.57, "other_spins_edge_above_the_conduction_band_bottom_eV": 0.34, "top_and_bottom_have_opposite_spins": false}, "structure": {"cell": {"a": 9.818, "b": 22.293, "c": 8.709, "beta": 129.34}, "sites": [["N", "4a", 0.0053, 0.0535, -0.0133], ["N", "4a", 0.1777, 0.3644, 0.2995], ["H", "4a", 0.0232, 0.473, 0.219], ["H", "4a", 0.1038, 0.2874, 0.8015], ["H", "4a", 0.0841, 0.3009, 0.0786], ["H", "4a", 0.1145, 0.088, 0.6558], ["H", "4a", 0.119, 0.1315, 0.148], ["H", "4a", 0.1585, 0.3579, 0.6715], ["H", "4a", 0.2547, 0.4232, 0.5258], ["H", "4a", 0.3322, 0.0797, 0.4698], ["H", "4a", 0.3373, 0.0918, 0.0136], ["H", "4a", 0.4081, 0.4717, 0.8477], ["H", "4a", 0.4528, 0.2966, 0.9469], ["H", "4a", 0.4808, 0.2688, 0.703], ["Co", "4a", 0.3198, 0.4027, 0.2336], ["C", "4a", 0.0156, 0.244, 0.5337], ["C", "4a", 0.0436, 0.2484, 0.7054], ["C", "4a", 0.041, 0.2732, 0.2805], ["C", "4a", 0.0651, 0.2874, 0.453], ["C", "4a", 0.0955, 0.4429, 0.882], ["C", "4a", 0.0985, 0.3121, 0.2091], ["C", "4a", 0.1223, 0.0394, 0.6609], ["C", "4a", 0.1232, 0.0829, 0.1592], ["C", "4a", 0.1412, 0.3433, 0.5413], ["C", "4a", 0.1955, 0.3797, 0.4613], ["C", "4a", 0.244, -0.0095, 0.3409], ["C", "4a", 0.2416, 0.0534, 0.3365], ["C", "4a", 0.361, 0.0438, 0.0228], ["C", "4a", 0.4887, 0.3003, 0.2716], ["C", "4a", 0.4912, 0.0203, 0.2004], ["C", "4a", 0.5059, 0.5067, 0.4894], ["O", "4a", 0.0672, 0.3884, 0.8803], ["O", "4a", 0.2174, 0.4705, 0.045], ["O", "4a", 0.422, 0.3475, 0.1603], ["O", "4a", 0.5057, 0.2944, 0.4248]], "relaxed_in": "r²SCAN+rVV10", "starting_structure": "a measured one from the Crystallography Open Database"}, "ground_state": {"method": "r²SCAN+rVV10", "program": "our DFT code", "energy_above_hull_meV_per_atom": 224, "magnetic_order": "ferromagnetic", "kind_of_order_is_decided_in_this_method": false}, "notes_on_the_results": {"notes": ["The remaining notes are on the crystal's structure and ground state.", "The crystal's relaxation moved far from the starting structure.", "Its volume ends 7% smaller and its cell's a ends 16% shorter than in the measured structure from which it began.", "The magnetic order is undecided, since the lowest states are too close to rank with confidence.", "The gap depends on the order: in r²SCAN+rVV10 and on the same k-points, another state, with opposed spins and no net moment, has a gap that is 0.17 eV wider."]}, "run_times": {"this_property": ["Our DFT code, r²SCAN+rVV10 single point with density of states (70 atoms, 4×4×4 k-mesh, 8×8×8 k-mesh for the density of states, spin-polarised): 12 min on 16 vCPUs (AMD EPYC)."]}}